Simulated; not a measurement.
{"material": "P-6m2 TaN(10-11) on Pnma PtSi(101)", "family": "joints between two conductors", "design": {"substrate": "PtSi", "film": "TaN P-6m2", "fit": 1}, "method": "One abrupt interface between two stoichiometric slabs in vacuum, at 0 K, with the film strained to the substrate. Indices are on the axes of each space group's standard setting. Each crystal was relaxed beforehand in r²SCAN+rVV10 in VASP. The learned potential PET-MAD ranked its faces and endings, and with D3 chose the arrangement, and but for magnetic metals and some other magnets set the film's thinning and inner displacements and each slab's far face, which DFT holds as they are. r²SCAN+rVV10 in our DFT code (PAW, 480 eV, dipole correction) relaxed up to 6 Å on each side of the interface, and the same atoms of each slab alone, for up to three pairs of endings. The values are those of the pair with the highest work of separation less the cost of its two cuts, which is the potential's less what the bare slabs gain in DFT.", "check_against_measurements": {"summary": "The works were compared with published values for 30 pairs. The 6 pairs of solid elements, whose values rest on estimated surface energies, were 0.27 J/m² off (root mean square), but the 24 of a metal on a carbide, nitride or boride, mostly measured as liquid drops and then raised by 28% (the median by which the solid metals' calculated surface energies exceed their liquids' measured surface tensions), were 1.3 J/m² too high on average, and their differences hardly beat predicting none (1.15 against 1.26 J/m²). The work functions of 41 faces, nearly all of elements, were 0.31 eV off, and 0.11 eV too low on average. Works between other compounds, and the distance, are unchecked. About a fifth of the library was added after this comparison: most of its magnets, ordered alloys and semimetals, every crystal of over 24 atoms, and those with Pr, Nd or a noble gas.", "properties": {"work of separation": {"bar": "missed, with an error in a change of 1.18 J/m², against a bar of 0.45 and 1.44 for predicting no change", "least_change_taken_as_resolved": "1.45 J/m²"}, "contact potential": {"bar": "missed, with an error in a change of 0.41 eV, against a bar of 0.30 and 0.82 for predicting no change", "least_change_taken_as_resolved": "0.45 eV"}}}, "warnings": ["Nothing tests how far the two crystals would react in time, or whether this interface could be grown. Other faces, endings or oxygen contents can give very different values."], "substrate": {"formula": "PtSi", "space_group": "Pnma", "lattice_lengths_A": [5.611, 3.606, 5.932], "face": "(101)", "cells_in_the_ending": 1, "outer_planes_before_relaxing": "Pt₂Si, Si at 0.9 Å, Si at 1.7 Å, Pt₂Si at 2.5 Å", "on_the_relaxed_bare_face": "each element's outermost atom lies at a depth of 0.0 Å for Si and 0.1 Å for Pt", "bare_work_function_eV": 5.13}, "film": {"formula": "TaN", "space_group": "P-6m2", "lattice_lengths_A": [2.931, 2.931, 2.881], "face": "(10-11)", "cells_in_the_ending": 1, "outer_planes_before_relaxing": "Ta, N at 0.3 Å, Ta at 1.9 Å, N at 2.2 Å", "on_the_relaxed_bare_face": "each element's outermost atom lies at a depth of 0.0 Å for Ta and 0.4 Å for N", "note": "The lattice lengths are the unstrained crystal's, and the bare levels the strained film's.", "bare_work_function_eV": 4.43}, "fit": "8 cells of TaN(10-11) on 3 of PtSi(101), with [11-2-3] along [10-1], in 88.3 Å² and 184 atoms; the film is strained by −0.5% and −1.4% in the plane and +0.6% along its normal", "values": {"work_of_separation_J_per_m2": 3.81, "shortest_distance_across_A": 2.57, "contact_potential_eV": -0.7}, "standard_errors": {}, "definitions": {"work_of_separation_J_per_m2": "The energy to part the interface into two relaxed slabs, with the film still strained.", "shortest_distance_across_A": "The shortest distance between an atom of the substrate and one of the film.", "contact_potential_eV": "The film's work function less the substrate's, on the bare faces that join."}, "search": ["the learned potential PET-MAD, with D3's dispersion, relaxed 32 placings, and has a work of separation of 3.66 J/m² for this one", "PtSi ends, before relaxing and in one cell of its face, in Pt₂Si, Si at 0.9 Å, Si at 1.7 Å, Pt₂Si at 2.5 Å", "TaN ends, before relaxing and in one cell of its face, in Ta, N at 0.3 Å, Ta at 1.9 Å, N at 2.2 Å"], "other_endings": [], "bonding": "shortest distance across 2.57 Å (Ta–Pt, the film's atom first); contacts within 1.17 times their covalent radii and 0.7 Å of both atoms' shortest: Ta–Pt 12.5 per nm² at 2.57–3.36 Å, Ta–Si 9.1 per nm² at 2.73–3.18 Å", "structure": {"cell_A": [[0.0, 8.165, 0.0], [-10.818, 0.0, 0.0], [0.0, 0.0, 38.4]], "symbols": "Pt Pt Si Si Si Si Pt Pt Pt Pt Si Si Si Si Pt Pt Pt Pt Si Si Si Si Pt Pt Pt Pt Si Si Si Si Pt Pt Pt Pt Si Si Si Si Pt Pt Pt Pt Si Si Si Si Pt Pt Pt Pt Si Si Si Si Pt Pt Pt Pt Si Si Si Si Pt Pt Pt Pt Si Si Si Si Pt Pt N Ta N Ta N Ta N Ta N Ta N Ta N Ta N Ta N Ta N Ta N Ta N Ta N Ta N Ta N Ta N Ta N Ta N Ta N Ta N Ta N Ta N Ta N Ta N Ta N Ta N Ta N Ta N Ta N Ta N Ta N Ta N Ta N Ta N Ta N Ta N Ta N Ta N Ta N Ta N Ta N Ta N Ta N Ta N Ta N Ta N Ta N Ta N Ta N Ta N Ta N Ta N Ta N Ta N Ta N Ta N Ta", "substrate_atoms": 72, "positions_from_the_learned_potential_A": [[-4.51, 4.35, 7.04], [-6.31, 0.2, 7.08], [-6.31, 5.94, 6.95], [-6.31, 2.58, 7.61], [-4.51, 0.48, 8.51], [-4.5, 5.23, 9.19], [-4.51, 2.79, 9.44], [-6.3, 6.8, 9.47], [-4.5, 0.4, 10.97], [-6.32, 4.45, 11.03], [-6.31, 2.04, 11.14], [-6.31, 6.82, 11.85], [-4.51, 4.74, 12.62], [-4.5, 1.36, 13.33], [-4.5, 7.11, 13.44], [-6.32, 3.03, 13.46], [-4.52, 4.77, 14.99], [-6.3, 0.71, 15.0], [-6.33, 6.42, 15.22], [-6.29, 3.0, 15.9], [-4.55, 0.94, 16.86], [-4.58, 5.68, 17.32], [-4.45, 3.27, 17.36], [-6.35, 7.49, 17.41], [-0.91, 4.35, 7.04], [-2.71, 0.2, 7.08], [-2.71, 5.94, 6.95], [-2.71, 2.58, 7.61], [-0.9, 0.48, 8.51], [-0.89, 5.23, 9.19], [-0.91, 2.79, 9.44], [-2.7, 6.8, 9.47], [-0.9, 0.4, 10.97], [-2.71, 4.45, 11.03], [-2.7, 2.04, 11.14], [-2.7, 6.82, 11.85], [-0.9, 4.74, 12.62], [-0.89, 1.35, 13.32], [-0.89, 7.1, 13.45], [-2.69, 3.01, 13.48], [-0.92, 4.77, 15.08], [-2.67, 0.66, 15.04], [-2.72, 6.4, 15.25], [-2.61, 2.97, 15.9], [-1.01, 0.84, 17.19], [-0.93, 5.8, 17.45], [-0.87, 3.25, 17.5], [-2.9, 7.43, 17.47], [-8.12, 4.35, 7.04], [-9.92, 0.2, 7.08], [-9.92, 5.94, 6.95], [-9.92, 2.58, 7.61], [-8.11, 0.48, 8.51], [-8.11, 5.23, 9.19], [-8.12, 2.79, 9.44], [-9.91, 6.8, 9.47], [-8.11, 0.4, 10.97], [-9.92, 4.45, 11.03], [-9.91, 2.04, 11.14], [-9.92, 6.82, 11.85], [-8.11, 4.74, 12.62], [-8.14, 1.39, 13.33], [-8.1, 7.14, 13.42], [-9.96, 3.05, 13.47], [-8.15, 4.84, 14.96], [-9.9, 0.71, 15.0], [-9.93, 6.44, 15.26], [-9.95, 2.97, 15.92], [-8.17, 1.0, 17.11], [-8.14, 5.8, 17.38], [-8.1, 3.4, 17.29], [-9.92, 7.44, 17.47], [-0.75, 2.12, 31.45], [-9.68, 3.02, 31.21], [-0.02, 4.06, 29.62], [-0.79, 2.02, 29.32], [-10.07, 1.99, 27.69], [-0.03, 4.01, 27.41], [-9.32, 3.98, 25.82], [-10.1, 1.94, 25.5], [-0.45, 2.91, 23.92], [-9.34, 3.93, 23.59], [-10.52, 0.83, 21.99], [-0.48, 2.87, 21.65], [-9.77, 2.81, 20.17], [-7.82, 3.85, 19.78], [-3.45, 7.22, 31.45], [-1.57, 8.12, 31.21], [-2.72, 1.0, 29.62], [-3.49, 7.12, 29.32], [-1.96, 7.09, 27.69], [-2.74, 0.95, 27.41], [-1.21, 0.92, 25.82], [-1.98, 7.04, 25.5], [-3.15, 8.02, 23.92], [-1.22, 0.88, 23.58], [-2.4, 5.92, 21.99], [-3.17, 7.98, 21.65], [-1.63, 7.9, 20.19], [-10.52, 0.82, 19.72], [-0.75, 6.2, 31.45], [-9.68, 7.1, 31.21], [-0.02, 8.14, 29.62], [-0.79, 6.1, 29.32], [-10.07, 6.07, 27.69], [-0.03, 8.1, 27.41], [-9.32, 8.06, 25.82], [-10.1, 6.02, 25.5], [-0.45, 7.0, 23.92], [-9.34, 8.02, 23.59], [-10.52, 4.9, 21.98], [-0.47, 6.95, 21.66], [-9.75, 6.9, 20.25], [-7.86, 7.9, 19.71], [-3.45, 3.14, 31.45], [-1.57, 4.04, 31.21], [-2.72, 5.08, 29.62], [-3.49, 3.04, 29.32], [-1.96, 3.01, 27.69], [-2.74, 5.03, 27.41], [-1.21, 5.0, 25.82], [-1.98, 2.96, 25.5], [-3.15, 3.93, 23.92], [-1.22, 4.95, 23.58], [-2.4, 1.84, 21.98], [-3.17, 3.88, 21.67], [-1.66, 3.81, 20.16], [-10.5, 4.88, 19.66], [-6.16, 0.08, 31.45], [-4.27, 0.98, 31.21], [-5.43, 2.02, 29.62], [-6.2, 8.14, 29.32], [-4.66, 8.11, 27.69], [-5.44, 1.97, 27.41], [-3.91, 1.94, 25.82], [-4.69, 8.06, 25.5], [-5.86, 0.87, 23.93], [-3.93, 1.89, 23.59], [-5.11, 6.95, 22.01], [-5.88, 0.82, 21.67], [-4.37, 0.76, 20.16], [-2.41, 1.76, 19.61], [-6.16, 4.16, 31.45], [-4.27, 5.06, 31.21], [-5.43, 6.1, 29.62], [-6.2, 4.06, 29.32], [-4.66, 4.03, 27.69], [-5.44, 6.05, 27.41], [-3.91, 6.02, 25.82], [-4.69, 3.98, 25.5], [-5.86, 4.96, 23.93], [-3.92, 5.98, 23.59], [-5.1, 2.85, 22.02], [-5.87, 4.91, 21.69], [-4.36, 4.85, 20.24], [-2.43, 5.86, 19.71], [-8.86, 1.1, 31.45], [-6.97, 2.0, 31.21], [-8.13, 3.04, 29.62], [-8.9, 1.0, 29.32], [-7.37, 0.96, 27.69], [-8.15, 2.99, 27.41], [-6.62, 2.96, 25.82], [-7.39, 0.92, 25.5], [-8.57, 1.89, 23.92], [-6.63, 2.91, 23.6], [-7.81, 7.96, 22.0], [-8.58, 1.84, 21.66], [-7.05, 1.77, 20.17], [-5.14, 2.8, 19.77], [-8.86, 5.18, 31.45], [-6.97, 6.08, 31.21], [-8.13, 7.12, 29.62], [-8.9, 5.08, 29.32], [-7.37, 5.05, 27.69], [-8.15, 7.08, 27.41], [-6.62, 7.04, 25.82], [-7.39, 5.0, 25.5], [-8.57, 5.98, 23.93], [-6.63, 7.0, 23.59], [-7.81, 3.87, 22.03], [-8.58, 5.93, 21.68], [-7.05, 5.84, 20.19], [-5.11, 6.9, 19.73]], "relaxed_positions_A": [[-4.51, 4.35, 7.04], [-6.31, 0.2, 7.08], [-6.31, 5.94, 6.95], [-6.31, 2.58, 7.61], [-4.51, 0.48, 8.51], [-4.5, 5.23, 9.19], [-4.51, 2.79, 9.44], [-6.3, 6.8, 9.47], [-4.5, 0.4, 10.97], [-6.32, 4.45, 11.03], [-6.31, 2.04, 11.14], [-6.31, 6.82, 11.85], [-4.51, 4.74, 12.62], [-4.51, 1.37, 13.33], [-4.51, 7.13, 13.43], [-6.32, 3.03, 13.47], [-4.53, 4.78, 14.98], [-6.35, 0.69, 14.97], [-6.33, 6.43, 15.23], [-6.33, 2.98, 15.87], [-4.57, 0.95, 16.87], [-4.59, 5.71, 17.29], [-4.53, 3.3, 17.36], [-6.34, 7.5, 17.43], [-0.91, 4.35, 7.04], [-2.71, 0.2, 7.08], [-2.71, 5.94, 6.95], [-2.71, 2.58, 7.61], [-0.9, 0.48, 8.51], [-0.89, 5.23, 9.19], [-0.91, 2.79, 9.44], [-2.7, 6.8, 9.47], [-0.9, 0.4, 10.97], [-2.71, 4.45, 11.03], [-2.7, 2.04, 11.14], [-2.7, 6.82, 11.85], [-0.9, 4.74, 12.62], [-0.91, 1.37, 13.34], [-0.89, 7.13, 13.44], [-2.71, 3.02, 13.51], [-0.93, 4.8, 15.06], [-2.7, 0.64, 15.04], [-2.73, 6.4, 15.29], [-2.65, 2.95, 15.94], [-1.06, 0.87, 17.22], [-0.92, 5.82, 17.46], [-0.92, 3.28, 17.52], [-2.91, 7.43, 17.51], [-8.12, 4.35, 7.04], [-9.92, 0.2, 7.08], [-9.92, 5.94, 6.95], [-9.92, 2.58, 7.61], [-8.11, 0.48, 8.51], [-8.11, 5.23, 9.19], [-8.12, 2.79, 9.44], [-9.91, 6.8, 9.47], [-8.11, 0.4, 10.97], [-9.92, 4.45, 11.03], [-9.91, 2.04, 11.14], [-9.92, 6.82, 11.85], [-8.11, 4.74, 12.62], [-8.16, 1.4, 13.33], [-8.11, 7.15, 13.4], [-9.96, 3.06, 13.5], [-8.14, 4.85, 14.96], [-9.91, 0.69, 14.99], [-9.94, 6.44, 15.29], [-10.0, 2.97, 15.94], [-8.16, 1.0, 17.06], [-8.17, 5.84, 17.38], [-8.12, 3.43, 17.3], [-9.95, 7.48, 17.49], [-0.72, 2.1, 31.51], [-9.65, 3.0, 31.26], [0.01, 4.04, 29.67], [-0.76, 1.99, 29.38], [-10.05, 1.96, 27.75], [-0.01, 3.99, 27.46], [-9.29, 3.96, 25.87], [-10.07, 1.91, 25.55], [-0.42, 2.9, 23.95], [-9.31, 3.92, 23.64], [-10.48, 0.83, 22.03], [-0.44, 2.87, 21.71], [-9.74, 2.8, 20.23], [-7.78, 3.83, 19.82], [-3.43, 7.2, 31.51], [-1.54, 8.1, 31.26], [-2.69, 0.97, 29.67], [-3.47, 7.1, 29.38], [-1.93, 7.07, 27.75], [-2.71, 0.93, 27.46], [-1.18, 0.9, 25.87], [-1.95, 7.02, 25.55], [-3.12, 8.01, 23.95], [-1.19, 0.86, 23.64], [-2.36, 5.92, 22.03], [-3.13, 7.98, 21.71], [-1.59, 7.92, 20.26], [-10.49, 0.81, 19.77], [-0.72, 6.18, 31.51], [-9.65, 7.08, 31.26], [0.01, 8.12, 29.67], [-0.76, 6.08, 29.38], [-10.05, 6.05, 27.75], [-0.01, 8.07, 27.46], [-9.29, 8.04, 25.87], [-10.07, 6.0, 25.55], [-0.42, 6.98, 23.95], [-9.31, 8.0, 23.64], [-10.49, 4.9, 22.02], [-0.43, 6.95, 21.71], [-9.72, 6.9, 20.29], [-7.82, 7.9, 19.76], [-3.43, 3.12, 31.51], [-1.54, 4.02, 31.26], [-2.69, 5.06, 29.67], [-3.47, 3.02, 29.38], [-1.93, 2.98, 27.75], [-2.71, 5.01, 27.46], [-1.18, 4.98, 25.87], [-1.95, 2.93, 25.55], [-3.12, 3.92, 23.95], [-1.19, 4.94, 23.63], [-2.36, 1.84, 22.02], [-3.13, 3.88, 21.71], [-1.62, 3.81, 20.21], [-10.48, 4.88, 19.7], [-6.13, 0.06, 31.51], [-4.24, 0.95, 31.26], [-5.4, 1.99, 29.67], [-6.17, 8.12, 29.38], [-4.64, 8.09, 27.75], [-5.42, 1.95, 27.46], [-3.88, 1.92, 25.87], [-4.66, 8.04, 25.55], [-5.83, 0.86, 23.96], [-3.89, 1.88, 23.64], [-5.07, 6.95, 22.03], [-5.85, 0.82, 21.72], [-4.32, 0.77, 20.22], [-2.37, 1.78, 19.67], [-6.13, 4.14, 31.51], [-4.24, 5.04, 31.26], [-5.4, 6.08, 29.67], [-6.17, 4.04, 29.38], [-4.64, 4.0, 27.75], [-5.42, 6.03, 27.46], [-3.88, 6.0, 25.87], [-4.66, 3.96, 25.55], [-5.83, 4.94, 23.96], [-3.89, 5.97, 23.64], [-5.07, 2.86, 22.05], [-5.84, 4.91, 21.73], [-4.31, 4.86, 20.27], [-2.4, 5.89, 19.77], [-8.83, 1.08, 31.51], [-6.95, 1.97, 31.26], [-8.1, 3.02, 29.67], [-8.87, 0.97, 29.38], [-7.34, 0.94, 27.75], [-8.12, 2.97, 27.46], [-6.59, 2.94, 25.87], [-7.36, 0.89, 25.55], [-8.53, 1.88, 23.96], [-6.6, 2.9, 23.65], [-7.77, 7.96, 22.03], [-8.55, 1.84, 21.72], [-7.03, 1.77, 20.22], [-5.08, 2.8, 19.82], [-8.83, 5.16, 31.51], [-6.95, 6.06, 31.26], [-8.1, 7.1, 29.67], [-8.87, 5.06, 29.38], [-7.34, 5.03, 27.75], [-8.12, 7.05, 27.46], [-6.59, 7.02, 25.87], [-7.36, 4.98, 25.55], [-8.53, 5.96, 23.96], [-6.6, 6.98, 23.64], [-7.78, 3.87, 22.06], [-8.55, 5.92, 21.73], [-7.03, 5.84, 20.23], [-5.07, 6.92, 19.78]], "largest_force_eV_per_A": 0.033}, "run_times": ["structure search with the learned potential PET-MAD and D3 (184 atoms): 197 s on 16 vCPUs (AMD EPYC).", "r²SCAN+rVV10 relaxation of a slab in our DFT code, 3 runs (72 to 184 atoms): 54 to 400 s each on 16 vCPUs (AMD EPYC, Intel Xeon).", "r²SCAN+rVV10 single point of a slab in our DFT code, 3 runs (72 to 184 atoms): 47 to 544 s each on 16 vCPUs (AMD EPYC, Intel Xeon)."]}